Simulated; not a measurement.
{"formula": "GeSi", "space_group": "F-43m", "property": "refractive index and optical absorption", "method": {"name": "r²SCAN by independent particles, moved to HSE06's gap, without excitons, local fields, phonons or spin–orbit coupling", "program": "dft", "known_error": "In our tests on 54 crystals with direct gaps over 1.2 eV, it missed the refractive index measured below the gap by 3% on average, while Abbe numbers were about a quarter too high, and absorption near the edge was often only half the measured."}, "notes": ["The onsets share the error of HSE06's gap. In our tests on 150 semiconductors to which it gave 1 to 4 eV, HSE06 missed the measured gap by 0.3 eV on average, and was up to about 1 eV too narrow in ionic ones."], "caution": "Some of these results are doubtful; see the notes after them.", "values": {"refractive_index_at_long_wavelengths": 3.46, "electronic_permittivity": 12.0, "refractive_index_at_589_nm": 4.0, "abbe_number": null, "onset_of_direct_absorption_at_1_per_μm_eV": 2.62, "onset_above_band_gap_eV": 1.53, "onset_of_direct_absorption_at_10_per_μm_eV": 2.87, "direct_absorption_at_589_nm_per_μm": 0, "efficiency_of_an_ideal_solar_cell_0.5_μm_thick_by_direct_absorption_percent": 3.4}, "structure": {"cell": {"a": 5.545}, "sites": [["Ge", "4a", 0, 0, 0], ["Si", "4c", 0.25, 0.25, 0.25]], "relaxed_in": "r²SCAN", "starting_structure": "a calculated one from the Materials Project"}, "ground_state": {"method": "r²SCAN", "program": "dft", "energy_above_hull_meV_per_atom": 13, "magnetic_order": "none"}, "notes_on_the_results": {"notes": ["Every transition is moved up by 0.39 eV, which makes the least direct gap 2.54 eV, as in HSE06. The band gap in HSE06 is 1.10 eV, and without phonons nothing is absorbed between the two.", "The transition across r²SCAN's least direct gap, at Γ, is allowed: its Kane energy 2|p|²/m is 20 eV, as a mean over polarisations. That is summed over the 3 transitions within about 0.03 eV of the lowest.", "Up to 10 eV, the mean ε₂, smoothed, has a peak of 44 at 4.6 eV.", "The index rises by 0.6569 from 656 to 486 nm, for an Abbe number of 4.6, which doesn't count, since the crystal absorbs at or near those wavelengths.", "Sunlight (AM1.5G) offers 44.3 mA/cm² above the band gap of 1.10 eV, of which a film 500 nm thick on a mirror, with no reflection at its front, absorbs 4.9. With only the radiative loss of a perfect absorber with that gap, a film's efficiency would be 3.4%. That counts only direct absorption. With so indirect a gap a real film also absorbs with a phonon's help, as silicon does, and could be far more efficient.", "Spin–orbit coupling, which is left out, narrows the band gap by 0.06 eV, and may move the onsets by as much.", "The remaining notes are on the crystal's structure and ground state.", "At its size, the gap in r²SCAN is typically 20 to 40% too narrow, by our tests, and can be under half the real one."]}, "run_times": {"this_property": ["HSE06 single point with band energies (2 atoms, 7×7×7 k-mesh, bands at 2 k-points): 8 s on 16 vCPUs (Intel Xeon).", "r²SCAN single point with independent-particle optics, 2 runs (2 atoms, 9×9×9 k-mesh): 3 s (9 empty bands) and 3 s (1 k-point for the optics, 5 empty bands) on 4 vCPUs.", "Together these used 2.5 vCPU-minutes."]}}